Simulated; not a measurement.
{"formula": "Pb4I7Br", "space_group": "P3m1", "property": "orbital make-up of the electronic states", "method": {"name": "r²SCAN+rVV10, with Löwdin's projections of the states", "program": "our DFT code", "known_error": "In our tests on 61 crystals, our DFT code and VASP agreed within 0.05 eV on a centre and 1 point on a share nine times in ten, but another choice of orbitals often changes a share by 10 to 60% of itself, and typically moves a centre by 0.1 eV, or by 0.3 for an early metal's d and 0.7 for a metal's p."}, "notes": ["Our DFT code projects the states on free atoms' orbitals, made orthogonal by Löwdin's method, and our own script averages over energy, so counts and shares are approximate.", "A shell's centre is the mean energy of the middle 80% of its filled states, over all its element's atoms, and its marks are the means around their 10% and 90% points. Its count includes its share of the bonds, so a formally empty shell has one too.", "Energies are from the valence-band top, and states are counted down to −17 eV. A shell may have gaps between its marks, so its centre is a mean and needn't be a level. Weight in a distant band can pull a mark far out, and the centre too.", "The shares of the highest filled and the lowest empty state are means over any states that are degenerate with them. Those within 0.3 eV can differ, since a flatter band nearby can outweigh that state.", "The rest of the states lies in shells that aren't named, such as most elements' outer s, or in no orbital, as between the atoms.", "These states are calculated without spin–orbit coupling, which would split Br 4p, I 5p and Pb 6p.", "The remaining notes are on the crystal's structure and ground state.", "Without spin–orbit coupling, the gap in r²SCAN+rVV10 of a halide of Tl or Pb is typically about 10% too narrow.", "With spin–orbit coupling a gap in r²SCAN+rVV10 is usually too narrow, so it needn't be nearer the real one than the gap without."], "values": {"filled_shells": {"Pb 6s": {"electrons_per_atom": 2.0, "centre_eV": -6.89, "lower_mark_eV": -8.5, "upper_mark_eV": -1.3}, "Pb 6p": {"electrons_per_atom": 1.6, "centre_eV": null, "lower_mark_eV": null, "upper_mark_eV": -1.5}, "I 5p": {"electrons_per_atom": 5.3, "centre_eV": -1.53, "lower_mark_eV": -3.1, "upper_mark_eV": -0.5}, "Br 4p": {"electrons_per_atom": 5.4, "centre_eV": -2.14, "lower_mark_eV": -3.5, "upper_mark_eV": -0.8}}, "shares_within_0.3_eV_of_the_valence_band_top_percent": {"I 5p": 83, "Pb 6s": 14, "Br 4p": 1, "Pb 6p": 1, "the rest": 1}, "shares_within_0.3_eV_of_the_conduction_band_bottom_percent": {"Pb 6p": 80, "I 5p": 6, "Br 4p": 1, "the rest": 13}, "shares_of_the_highest_filled_state_percent": {"I 5p": 81, "Pb 6s": 15, "Br 4p": 2, "the rest": 2}, "shares_of_the_lowest_empty_state_percent": {"Pb 6p": 82, "I 5p": 3, "the rest": 15}}, "structure": {"cell": {"a": 4.547, "c": 27.752}, "sites": [["Pb", "1a", 0, 0, 0], ["Pb", "1a", 0, 0, 0.2548], ["Pb", "1b", "1/3", "2/3", 0.4895], ["Pb", "1b", "1/3", "2/3", 0.7447], ["I", "1a", 0, 0, 0.5578], ["I", "1a", 0, 0, 0.8127], ["I", "1b", "1/3", "2/3", 0.0681], ["I", "1b", "1/3", "2/3", 0.3227], ["I", "1c", "2/3", "1/3", 0.1866], ["I", "1c", "2/3", "1/3", 0.6766], ["I", "1c", "2/3", "1/3", 0.9319], ["Br", "1c", "2/3", "1/3", 0.4331]], "relaxed_in": "r²SCAN+rVV10", "starting_structure": "a calculated one from the Open Quantum Materials Database"}, "ground_state": {"method": "r²SCAN+rVV10", "program": "our DFT code", "energy_above_hull_meV_per_atom": 6, "magnetic_order": "none"}, "notes_on_the_results": {"notes": ["Part of Pb 6p lies far down, among the s bands, which pull its lower mark down to −11.3 eV, and can pull its centre too, which comes out at −3.26 eV, so neither is given as a value."]}, "run_times": {"this_property": ["Our DFT code, r²SCAN+rVV10 single point with density of states (12 atoms, 147 k-points, 588-point k-mesh for the density of states): 47 s on 16 vCPUs (Intel Xeon)."]}}